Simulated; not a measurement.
{"formula": "UB12", "space_group": "Fm-3m", "property": "surface energy and work function", "of": {"face": "(1 1 0)", "terminations": ["U (out of UB2), with 5 B at 0.88 Å beneath it as cut", "2 B (out of UB2), with 5 B at 0.88 Å beneath it as cut"]}, "method": {"name": "r²SCAN on a slab", "program": "dft"}, "notes": ["The cut shares one plane's atoms unevenly between the two sides, and a face that ends in a whole plane can have very different values.", "The slab's two sides differ, so its energy and stress are their means, and any pair of numbers is in the order of the terminations.", "The slab is bare and stoichiometric. A learned potential (PET-OMat) chose its cut and starting positions, from which r²SCAN relaxed it, with its middle held.", "The values leave out spin–orbit coupling.", "The remaining notes are on the crystal's structure and ground state.", "A partly filled 5f shell has several states in r²SCAN, and a calculation can end in one that is up to 0.1 eV per atom above the lowest, with another gap and another ranking of the magnetic orders. In our tests, r²SCAN's volumes for metals with moments on uranium ran from 4% too small to 7% too large.", "DFT can miss strong correlation in the 5f bands of uranium, so the real states at the Fermi level may be quite different."], "caution": "Some of these results are doubtful; see the notes after them.", "structure": {"cell": {"a": 7.449}, "sites": [["U", "4a", 0, 0, 0], ["B", "48i", 0.5, 0.1696, 0.1696]], "relaxed_in": "r²SCAN", "starting_structure": "a measured one from the Crystallography Open Database", "slab": {"atoms": 104, "thickness_A": 10.5, "surface_cell": {"a": 9.12, "b": 9.12, "gamma": 70.5}}}, "values": {"mean_surface_energy_J_per_m2": null, "work_function_eV": null}, "ground_state": {"method": "r²SCAN", "program": "dft", "energy_above_hull_meV_per_atom": 0, "magnetic_order": "antiferromagnetic"}, "notes_on_the_results": {"notes": ["Those differ slightly, which adds to the error of any difference between the runs, and can by itself fail a check.", "The slab, or the cell that it's set against, may not have kept the crystal's state of spins and orbitals. So its figures are unreliable, and none is given as a value.", "The cut breaks 35.7 U–B (2.77 Å) and 22.9 B–B (1.69 to 1.79 Å) bonds per nm², for the two new faces together.", "The remaining notes are on the crystal's structure and ground state.", "The ground state's moments on uranium are the spins alone, without the orbital moments that spin–orbit coupling brings. The real moments on uranium, and their order, may be quite different, and in many such metals they vanish.", "Only some starts reach its moments, and DFT often gives such a metal moments that the real one lacks, so this one's may not be real.", "Spin–orbit coupling takes the ground state's density of states at the Fermi level from 0.24 to 0.30 per eV per atom.", "Spin–orbit coupling takes the ground state's largest spin moment from 0.92 to 0.44 μB."], "on_the_method": {"known_error": "None applies, since it gives no value."}}, "run_times": {"this_property": ["The learned potential PET-OMat, first guess at the structure, which DFT may not use (26 atoms): 12 s on 4 vCPUs (AMD EPYC).", "The learned potential PET-OMat, screening and relaxations of candidate slabs, 5 runs: from 10 s (at most 96 atoms) to 5.0 min (at most 200 atoms, 3 faces) on 16 vCPUs (AMD EPYC), summing to 13 min.", "r²SCAN relaxation in a fixed cell, 5 runs (spin-polarised, cell with vacuum): from 51 s (52 atoms, 49 k-points, 6 steps) to 20 min (104 atoms, 16 k-points, 15 steps) on 16 vCPUs, summing to 35 min.", "r²SCAN single point, 5 runs (spin-polarised): from 44 s (52 atoms, 121 k-points, cell with vacuum) to 3.1 min (78 atoms, 66 k-points, cell with vacuum) on 16 vCPUs (AMD EPYC), summing to 9.8 min.", "r²SCAN single point (26 atoms, 968 k-points, spin-polarised): 4.1 min on 4 vCPUs (Intel Xeon Platinum 8488C).", "r²SCAN single point, 2 runs (104 atoms, 36 k-points, spin-polarised, cell with vacuum): 40 to 51 min each on 16 vCPUs (AMD EPYC).", "Together these used 40 vCPU-hours.", "These runs were for 5 cuts of its faces together."]}}